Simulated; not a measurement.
{"formula": "SiSe2", "space_group": "I-42d", "property": "band gap under pressure", "method": {"name": "r²SCAN+rVV10, from cells of slightly less and more volume with the shape and atoms relaxed, at 0 K", "program": "dft", "known_error": "In our tests of r²SCAN on nine mostly stiff crystals without moments, the gap's dE/d ln V was on average 1.0 eV from the measured one and its dE/dP 7 meV per GPa, though a soft crystal's error per GPa can be many times that."}, "notes": ["The remaining notes are on the crystal's structure and ground state.", "The gap in r²SCAN+rVV10 is typically 20 to 30% too narrow, by our tests."], "values": {"gap_slope_with_pressure_meV_per_GPa": -95.5, "gap_slope_with_log_volume_eV": 2.52, "least_direct_gap_slope_with_log_volume_eV": 5.59, "hydrostatic_bulk_modulus_GPa": 26.4}, "structure": {"cell": {"a": 5.784, "c": 9.17}, "sites": [["Si", "4a", 0, 0, 0], ["Se", "8d", 0.2334, 0.25, 0.125]], "relaxed_in": "r²SCAN+rVV10", "starting_structure": "a calculated one from the Alexandria database"}, "ground_state": {"method": "r²SCAN+rVV10", "program": "dft", "energy_above_hull_meV_per_atom": 0, "band_gap_eV": 2.74, "magnetic_order": "none"}, "notes_on_the_results": {"notes": ["With 2% less and more volume (steps of 0.02 in ln V), and the shape and atoms relaxed, the pressure changes by +0.56 and −0.50 GPa, which is a bulk modulus of 26.4 GPa. Each 1% of volume changes a by 0.54% and c by −0.08%.", "The r²SCAN+rVV10 gap changes by −51 meV when squeezed and by +50 meV when stretched, so dE/d ln V is 2.52 eV and dE/dP is −95.5 meV per GPa.", "The least direct gap changes by −114 meV when squeezed and by +110 meV when stretched, so its dE/d ln V is 5.59 eV and its dE/dP is −212.1 meV per GPa."]}, "run_times": {"this_property": ["r²SCAN+rVV10 relaxation in a fixed cell, 5 runs (6 atoms, 245 k-points): from 11 s (1 step) to 26 s (3 steps) on 4 vCPUs, summing to 86 s.", "r²SCAN+rVV10 single point with band energies, 3 runs (6 atoms, 75 k-points, bands at 40 k-points): 10 s each on 4 vCPUs (AMD EPYC), summing to 30 s.", "Together these used 7.7 vCPU-minutes."]}}